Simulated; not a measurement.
{"formula": "La3Ag3In", "space_group": "C2/m", "property": "relaxed structure and formation energy", "method": {"name": "r²SCAN", "program": "dft", "known_error": "On alloys and other crystals with few anions or none in our tests, it missed measured formation enthalpies by 0.05 eV per atom and volumes by 1.5% on average. Its competing phases and elements may have used any of our builds. Put on one zero, their energies agreed within 0.13 meV per atom in nine of ten, but about one magnetic run in fifty ended in another state."}, "notes": ["A learned potential took the relaxation's first steps, and DFT finished it. No distortion of lower symmetry was looked for, except any that an order of spins or orbitals brings, so the crystal may be unstable against one.", "The hull is built from a list of measured and predicted phases of these elements, in the same method. Most of those were relaxed by a learned potential and then loosely by DFT, which in a few left the potential's cell as it was.", "In our tests the cohesive energies of 22 transition metals missed by 0.4 eV per atom on average, and a compound carries its elements' errors in proportion.", "The states at the Fermi level are averaged over about 0.1 eV.", "A label such as La1 counts that element's sites, in the structure's order.", "The formation energy is relative to double hcp La, fcc Ag and tetragonal In.", "Our list of phases has no other structure of this formula, so none was compared."], "caution": "Some of these results are doubtful; see the notes after them.", "values": {"formation_energy_eV_per_atom": -0.322, "energy_above_hull_meV_per_atom": 75, "cohesive_energy_eV_per_atom": 3.58, "band_gap_eV": 0.0, "states_at_fermi_level_per_eV_per_atom": 1.0, "unenhanced_sommerfeld_coefficient_mJ_per_K2_per_mol_of_atoms": 2.36, "density_g_per_cm3": 7.21, "volume_Å3_per_atom": 28.13, "magnetic_order": "ferromagnetic", "kind_of_order_is_decided_in_this_method": true, "net_moment_μB_per_formula_unit": 0.66, "dimensions_of_bonding": 3, "is_polar": false, "nearest_neighbours_Å": {"Ag–In": 2.75, "Ag–Ag": 2.82, "La–Ag": 3.27}, "neighbours": {"La1": "7 Ag at 3.27 to 3.71 Å, 4 In (2 at 3.32, 1 at 3.38 and 1 at 3.58 Å) and 2 La at 3.87 and 3.98 Å", "La2": "7 Ag (1 at 3.28, 4 at 3.33 and 2 at 3.39 Å) and 4 La (1 at 3.98, 1 at 4.00 and 2 at 4.02 Å)", "La3": "6 Ag at 3.30 to 3.43 Å, 2 In at 3.46 Å and 4 La (1 at 3.98, 1 at 4.00 and 2 at 4.02 Å)", "Ag1": "3 In (2 at 2.75 and 1 at 3.00 Å), 1 Ag at 2.82 Å and 6 La at 3.27 to 3.71 Å", "Ag2": "2 Ag at 2.84 and 2.85 Å (106° apart) and 7 La at 3.28 to 3.39 Å", "Ag3": "1 Ag at 2.84 Å, 1 In at 2.92 Å (Ag–Ag–In 110°) and 7 La (1 at 3.30, 4 at 3.33 and 2 at 3.38 Å)", "In": "4 Ag (2 at 2.75, 1 at 2.92 and 1 at 3.00 Å) and 6 La at 3.32 to 3.58 Å"}, "shortest_distances_of_other_pairs_Å": {"In–In": 3.99}, "lowest_mixture_of_other_formulas": [{"formula": "LaAg2", "space_group": "Imma", "share_of_atoms": 0.536, "formation_energy_eV_per_atom": -0.3, "structure_is_from": "the Materials Project"}, {"formula": "La5In3", "space_group": "I4/mcm", "share_of_atoms": 0.286, "formation_energy_eV_per_atom": -0.547, "structure_is_by_analogy": true}, {"formula": "La2Ag2In", "space_group": "Cmmm", "share_of_atoms": 0.179, "formation_energy_eV_per_atom": -0.447, "structure_is_by_analogy": true}], "energy_above_that_mixture_meV_per_atom": 75}, "structure": {"cell": {"a": 11.545, "b": 4.598, "c": 15.62, "beta": 108.25}, "sites": [["La", "4i", 0.0341, 0, 0.3864], ["La", "4i", 0.1054, 0, 0.9207], ["La", "4i", 0.246, 0, 0.2288], ["Ag", "4i", 0.3724, 0, 0.4588], ["Ag", "4i", 0.3914, 0, 0.9245], ["Ag", "4i", 0.4674, 0, 0.7685], ["In", "4i", 0.2555, 0, 0.6057]], "relaxed_in": "r²SCAN", "before_relaxation": {"source": "a calculated one from the Alexandria database", "space_group": "C2/m", "cell": {"a": 11.466, "b": 4.632, "c": 15.69, "beta": 107.93}, "sites": [["La", "4i", 0.033, 0, 0.3866], ["La", "4i", 0.1052, 0, 0.9208], ["La", "4i", 0.243, 0, 0.2283], ["Ag", "4i", 0.3704, 0, 0.4596], ["Ag", "4i", 0.3891, 0, 0.9247], ["Ag", "4i", 0.4727, 0, 0.7702], ["In", "4i", 0.2575, 0, 0.6103]]}}, "notes_on_the_results": {"notes": ["DFT often gives a metal weak moments that the real one lacks, so this one's may not be real."]}, "run_times": {"relaxation_and_ground_state": ["The learned potential PET-MAD, first guess at the structure, which DFT may not use (14 atoms): 12 s on 4 vCPUs (AMD EPYC).", "r²SCAN single point (14 atoms, 25 k-points, spin-polarised): 85 s on 4 vCPUs (Intel Xeon).", "r²SCAN single point, 12 runs: from 16 s (14 atoms, 108 k-points, light settings) to 4.1 min (28 atoms, 60 k-points, spin-polarised, light settings) on 16 vCPUs, summing to 13 min.", "r²SCAN relaxation, 3 runs (14 atoms): from 37 s (120 k-points, 6 steps) to 1.9 min (120 k-points, spin-polarised, 5 steps) on 16 vCPUs (Intel Xeon), summing to 4.2 min.", "r²SCAN single point with band energies (14 atoms, 288 k-points, bands at 178 k-points, spin-polarised): 3.8 min on 16 vCPUs (Intel Xeon).", "Together these used 5.8 vCPU-hours."]}}